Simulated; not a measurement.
{"formula": "TiPtGe", "space_group": "F-43m", "property": "band gap under pressure", "method": {"name": "r²SCAN, from cells of slightly less and more volume with the shape and atoms relaxed, at 0 K", "program": "dft", "known_error": "In our tests of r²SCAN on nine mostly stiff crystals without moments, the gap's dE/d ln V was on average 1.0 eV from the measured one and its dE/dP 7 meV per GPa, though a soft crystal's error per GPa can be many times that."}, "notes": ["The slopes leave out spin–orbit coupling, which can change them.", "The remaining notes are on the crystal's structure and ground state.", "In an intermetallic compound, boride, carbide or silicide of a transition metal, the gap in r²SCAN can be too wide as well as too narrow.", "With spin–orbit coupling a gap in r²SCAN is usually too narrow, so it needn't be nearer the real one than the gap without."], "caution": "Some of these results are doubtful; see the notes after them.", "values": {"gap_slope_with_pressure_meV_per_GPa": 5.1, "gap_slope_with_log_volume_eV": -0.85, "least_direct_gap_slope_with_log_volume_eV": -2.39, "hydrostatic_bulk_modulus_GPa": 167}, "structure": {"cell": {"a": 5.947}, "sites": [["Ti", "4a", 0, 0, 0], ["Pt", "4c", 0.25, 0.25, 0.25], ["Ge", "4b", 0.5, 0.5, 0.5]], "relaxed_in": "r²SCAN", "starting_structure": "a calculated one from the Materials Project"}, "ground_state": {"method": "r²SCAN", "program": "dft", "energy_above_hull_meV_per_atom": 0, "band_gap_eV": 1.09, "band_gap_with_spin_orbit_eV": 0.96, "magnetic_order": "none"}, "notes_on_the_results": {"notes": ["With 2% less and more volume (steps of 0.02 in ln V), and the shape and atoms relaxed, the pressure changes by +3.50 and −3.19 GPa, which is a bulk modulus of 167 GPa.", "The r²SCAN gap changes by +17 meV when squeezed and by −17 meV when stretched, so dE/d ln V is −0.85 eV and dE/dP is 5.1 meV per GPa.", "The least direct gap changes by +48 meV when squeezed and by −48 meV when stretched, so its dE/d ln V is −2.39 eV and its dE/dP is 14.3 meV per GPa.", "A slope of under 1 eV in the volume is within the method's error, so even its sign is unsure."]}, "run_times": {"this_property": ["r²SCAN relaxation in a fixed cell, 3 runs (3 atoms, 9×9×9 k-mesh, 1 step): 3 to 4 s each on 4 vCPUs (AMD EPYC), summing to 10 s.", "r²SCAN single point with band energies, 3 runs (3 atoms, 6×6×6 k-mesh, bands at 34 k-points): 2 s each on 4 vCPUs (AMD EPYC), summing to 6 s.", "Together these used 64 vCPU-seconds."]}}